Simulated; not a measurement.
{"material": "LaAg2Si2", "space_group": "I4/mmm (139)", "method": "Plane-wave PAW DFT in our DFT code, on a perfect, fully ordered crystal, which may really be disordered, or stable only at another pressure or temperature. The main method, r²SCAN, relaxed it at 0 K within its space group, and searched its primitive cell for a lower electronic or magnetic state. Its Fermi surface is in r²SCAN, PBEsol, LAK (the meta-GGA of Lebeda, Aschebrock and Kümmel), HSE06 and r²SCAN with spin–orbit coupling, all from that structure and any moments, with no further search. Spin–orbit coupling is left out unless it's named. The interpolated bands were cut into sheets at a row of energies, for a thermal mean at 295 K, and Chambers's formula was summed over the electrons' semiclassical orbits on them, without magnetic breakdown. Except in any section on phonons, the scattering isn't calculated. Every state is assumed to have either the same mean free path λ or the same relaxation time, whose size then cancels from the weak-field Hall coefficient.", "definitions": "The Hall tensor R is that of E = (R B) × J, and is negative for electrons. Its mean is a third of its trace. The Hall density is 1/|eR|, from that mean, and counts the carriers only for a single round pocket. ρλ is the resistivity times an equal path, and its mean is that of the mean conductivity. The Hall mobility is the size of the mean R over the mean resistivity, so in an anisotropic metal it mixes directions. It's left out where the anisotropy is extreme, or puts it above the mobility for every choice of axes. The ballistic conductance is per area of the named plane. x lies along a, y in the plane of a and b, and z at right angles to both.", "tests": "Our tests, as shares of a Hall tensor's largest component (or of 0.5e-10 m³/C, if that is more), for assumed scattering: in the main method, finer meshes and sheets moved about 4,000 metals' tensors at 0 K by a median 0.3%, about one in 100 by over 10%, and the worst by 56%. Our own sum over the triangles stands in for the orbits where the usual sheets failed, where ρλ differs over tenfold between directions, or where the tensors at 0 and 295 K lie very far apart. In PBEsol, VASP with BoltzTraP2 repeated 131 cells of up to 8 atoms within a median 2.5% for equal paths and 5% for equal times, though a tenth were over about 20% off, and the worst 73%. The finer settings moved the mean transverse magnetoresistance at 100 T nm by a median 0.3% of itself and up to 20%, where it's over 0.001%. HSE06's k-mesh is twice as coarse as the others', and neither it nor the phonons' meshes were tested.", "lab_check": "Our Hall coefficients missed their lab check, which was fixed beforehand for equal paths. In 15 nonmagnetic compounds at room temperature, two of them silicides and none an aluminide, the main method's differed from the measured ones by a median 59%, with one sign wrong, and 5 of 14 elements' signs were wrong too. For equal times the compounds' differed by 57%, with no sign wrong. With the phonons' own scattering they differed by 39%, with no sign wrong, in the 14 that gave a value. Most of the measurements are of films or were read off figures, and three doubtful ones were left out. Other studies of three of our worst misses, which we looked for only afterwards, differ from those used by up to tenfold and lie nearer to ours, so these figures may overstate our errors up to twofold.", "series": ["Crystals in I4/mmm with 1 La, 2 Si and 2 X in the primitive cell: Hall coefficients"], "with_the_phonons'_scattering": "Its phonons weren't calculated, so its stability is unchecked too.", "Hall_coefficient_at_295_K_for_assumed_scattering_1e-10_m3_C": {"r²SCAN": {"equal_mean_free_paths": {"field along a": 5.01, "field along c": 1.98, "mean": 4.0}, "equal_relaxation_times": {"field along a": 2.16, "field along c": -0.043, "mean": 1.43}}, "PBEsol": {"equal_mean_free_paths": {"field along a": 5.22, "field along c": 3.06, "mean": 4.5}, "equal_relaxation_times": {"field along a": 2.28, "field along c": 0.406, "mean": 1.66}}, "LAK": {"equal_mean_free_paths": {"field along a": 4.69, "field along c": 1.32, "mean": 3.57}, "equal_relaxation_times": {"field along a": 2.26, "field along c": -0.158, "mean": 1.45}}, "HSE06": {"equal_mean_free_paths": {"field along a": 4.72, "field along c": 2.15, "mean": 3.86}, "equal_relaxation_times": {"field along a": 2.06, "field along c": 0.053, "mean": 1.39}}, "r²SCAN with spin–orbit coupling": {"equal_mean_free_paths": {"field along a": 4.98, "field along c": 1.95, "mean": 3.97}, "equal_relaxation_times": {"field along a": 2.15, "field along c": -0.023, "mean": 1.43}}}, "its_mean_for_equal_paths": {"sign": "All 5 methods with a value have it positive, though they share that assumption.", "range_across_methods_1e-10_m3_C": 0.93, "as_percent_of_their_mean_size": 23.0}, "from_that_mean": {"r²SCAN": {"sign": "as of holes", "Hall_density_1e22_per_cm3": 1.56, "Hall_density_per_atom": 0.309, "Hall_mobility_for_each_nm_of_path_cm2_V_s": 1.95}, "PBEsol": {"sign": "as of holes", "Hall_density_1e22_per_cm3": 1.39, "Hall_density_per_atom": 0.274, "Hall_mobility_for_each_nm_of_path_cm2_V_s": 2.3}, "LAK": {"sign": "as of holes", "Hall_density_1e22_per_cm3": 1.75, "Hall_density_per_atom": 0.346, "Hall_mobility_for_each_nm_of_path_cm2_V_s": 1.71}, "HSE06": {"sign": "as of holes", "Hall_density_1e22_per_cm3": 1.62, "Hall_density_per_atom": 0.32, "Hall_mobility_for_each_nm_of_path_cm2_V_s": 1.85}, "r²SCAN with spin–orbit coupling": {"sign": "as of holes", "Hall_density_1e22_per_cm3": 1.57, "Hall_density_per_atom": 0.311, "Hall_mobility_for_each_nm_of_path_cm2_V_s": 1.93}}, "by_band_in_r²SCAN_for_equal_paths": {"about": "The bands near the Fermi level, upwards in energy, but for those with next to no part. Two that a screw axis sticks together on a face of the zone count as one.", "bands": [{"percent_of_the_conductivity": 30.4, "part_of_the_mean_Hall_coefficient_1e-10_m3_C": 3.58}, {"percent_of_the_conductivity": 69.5, "part_of_the_mean_Hall_coefficient_1e-10_m3_C": 0.499}, {"percent_of_the_conductivity": 0.1, "part_of_the_mean_Hall_coefficient_1e-10_m3_C": -0.076}]}, "magnetoresistance": {"about": "The rise of the resistivity in a field, in % and to no finer than 0.001, for equal paths. It depends only on the field times the path. A mean is over fields and currents along x, y and z. These values have no lab check.", "transverse_mean": {"r²SCAN": {"100 T nm": 0.75, "1000 T nm": 20.0}, "PBEsol": {"100 T nm": 0.85, "1000 T nm": 23.0}, "LAK": {"100 T nm": 0.64, "1000 T nm": 19.0}, "HSE06": {"100 T nm": 0.69, "1000 T nm": 20.0}, "r²SCAN with spin–orbit coupling": {"100 T nm": 0.72, "1000 T nm": 20.0}}, "longitudinal_mean": {"r²SCAN": {"100 T nm": 0.52, "1000 T nm": 16.0}, "PBEsol": {"100 T nm": 0.68, "1000 T nm": 19.0}, "LAK": {"100 T nm": 0.41, "1000 T nm": 14.0}, "HSE06": {"100 T nm": 0.47, "1000 T nm": 15.0}, "r²SCAN with spin–orbit coupling": {"100 T nm": 0.5, "1000 T nm": 16.0}}, "in_r²SCAN_at_100_T_nm": {"field along x": {"current along x": 0.47, "current along y": 0.64, "current along z": 1.1}, "field along y": {"current along x": 0.64, "current along y": 0.47, "current along z": 1.1}, "field along z": {"current along x": 0.51, "current along y": 0.51, "current along z": 0.61}}}, "Fermi_surface": {"r²SCAN": {"rho_lambda_1e-16_ohm_m2": {"along a": 21.5, "along c": 18.6, "mean": 20.5}, "mean_speed_1e5_m_s": 7.81, "ballistic_conductance_1e15_S_m2": {"(001)": 0.361, "(100)": 0.355, "(110)": 0.344, "(101)": 0.363, "(111)": 0.354}}, "PBEsol": {"rho_lambda_1e-16_ohm_m2": {"along a": 20.8, "along c": 17.5, "mean": 19.6}, "mean_speed_1e5_m_s": 7.3, "ballistic_conductance_1e15_S_m2": {"(001)": 0.385, "(100)": 0.369, "(110)": 0.36, "(101)": 0.378, "(111)": 0.369}}, "LAK": {"rho_lambda_1e-16_ohm_m2": {"along a": 21.9, "along c": 19.2, "mean": 20.9}, "mean_speed_1e5_m_s": 7.94, "ballistic_conductance_1e15_S_m2": {"(001)": 0.35, "(100)": 0.349, "(110)": 0.337, "(101)": 0.356, "(111)": 0.347}}, "HSE06": {"rho_lambda_1e-16_ohm_m2": {"along a": 21.6, "along c": 19.6, "mean": 20.8}, "mean_speed_1e5_m_s": 9.01, "ballistic_conductance_1e15_S_m2": {"(001)": 0.347, "(100)": 0.353, "(110)": 0.341, "(101)": 0.359, "(111)": 0.35}}, "r²SCAN with spin–orbit coupling": {"rho_lambda_1e-16_ohm_m2": {"along a": 21.6, "along c": 18.6, "mean": 20.5}, "mean_speed_1e5_m_s": 7.81, "ballistic_conductance_1e15_S_m2": {"(001)": 0.36, "(100)": 0.354, "(110)": 0.343, "(101)": 0.362, "(111)": 0.353}}}, "at_0_K": {"Hall_coefficient_1e-10_m3_C": {"r²SCAN": {"equal_mean_free_paths": {"field along a": 5.06, "field along c": 2.12, "mean": 4.08}, "equal_relaxation_times": {"field along a": 2.02, "field along c": -0.15, "mean": 1.29}}}, "largest_change_of_a_component_with_finer_meshes_and_sheets_in_r²SCAN": {"equal_mean_free_paths": {"1e-10_m3_C": 0.006, "percent_of_the_largest_component": 0.1}, "equal_relaxation_times": {"1e-10_m3_C": 0.004, "percent_of_the_largest_component": 0.2}}}, "copper_calculated_likewise": {"Hall_coefficient_at_295_K_1e-10_m3_C": {"with_the_phonons'_scattering": {"r²SCAN": -0.399, "PBEsol": -0.389, "RPBE": -0.477}, "equal_mean_free_paths": {"r²SCAN": -0.357, "PBEsol": -0.358, "LAK": -0.35, "HSE06": -0.375}, "equal_relaxation_times": {"r²SCAN": -0.452, "PBEsol": -0.453, "LAK": -0.444, "HSE06": -0.472}}, "transverse_magnetoresistance_at_100_T_nm_percent": {"r²SCAN": 0.027, "PBEsol": 0.027, "LAK": 0.027, "HSE06": 0.028}}, "structure_in_r²SCAN": {"conventional_cell": {"lengths_A": [4.3119, 4.3119, 10.636], "angles_deg": [90.0, 90.0, 90.0]}, "primitive_vectors_A": [[-2.1559, 2.1559, 5.318], [2.1559, -2.1559, 5.318], [2.1559, 2.1559, -5.318]], "fractional_sites": [["La", 0.0, 0.0, 0.0], ["Ag", 0.75, 0.25, 0.5], ["Ag", 0.25, 0.75, 0.5], ["Si", 0.3899, 0.3899, 0.0], ["Si", 0.6101, 0.6101, 0.0]]}, "run_times": ["r²SCAN relaxation of the crystal, with a search for lower electronic states, in our DFT code (5 atoms): 432 s on 32 vCPUs (AMD EPYC 9755).", "r²SCAN Fermi sheets at 295 K, with their orbits in a magnetic field, in our DFT code (5 atoms): 79 s on 16 vCPUs (Intel Xeon).", "r²SCAN Fermi sheets at 0 K, with their orbits in a magnetic field, in our DFT code, 2 runs (5 atoms): 35 to 39 s each on 16 vCPUs (AMD EPYC, Intel Xeon).", "PBEsol Fermi sheets at 295 K, with their orbits in a magnetic field, in our DFT code (5 atoms): 47 s on 16 vCPUs (Intel Xeon).", "LAK Fermi sheets at 295 K, with their orbits in a magnetic field, in our DFT code (5 atoms): 35 s on 16 vCPUs (AMD EPYC).", "HSE06 Fermi sheets at 295 K, with their orbits in a magnetic field, in our DFT code (5 atoms): 69 s on 16 vCPUs (AMD EPYC).", "r²SCAN with spin–orbit coupling Fermi sheets at 295 K, with their orbits in a magnetic field, in our DFT code (5 atoms): 129 s on 16 vCPUs (Intel Xeon)."]}